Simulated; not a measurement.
{"film": "amorphous In–Ga–Zn oxide (In:Ga:Zn = 2:1:2)", "defect": "one H in an oxygen vacancy", "method": "Plane-wave PAW DFT in VASP 6.6.1, with the potentials In_d, Ga_d_GW, Zn, O and H, at 450 eV, in a periodic amorphous cell of about 72 metal atoms, made self-consistent at the one k-point (¼, ¼, ¼). Each run begins with a rough one in PBEsol, which in a charged cell gives a BRMIX warning, as it starts from neutral atoms. Every run is a single point at a structure that r²SCAN relaxed in our DFT code, in a cell that a learned potential had quenched. A defect's structure is a minimum from a search about one site. It needn't be the lowest there, nor its charge the stable one. The cell has one defect for about 100 O, and a uniform background cancels any charge. Its O are matched to the perfect film's by the least movement, which also names any vacant site, and a distance from the defect is from the nearest of that site and its H. r²SCAN and LAK are meta-GGAs, and HSE06 is a screened hybrid. A quadrupole coupling, as NMR sees it, is C_Q = eQV_zz/h, where V_zz is the largest principal value in size of the electric field gradient at the nucleus, with the atoms at rest and no spin. η is that tensor's asymmetry, from 0 to 1, and near 1 the sign of C_Q means little. Q is 2.85783 for ²H, −25.58 for ¹⁷O, 772 for ¹¹⁵In, 107 for ⁷¹Ga and 122 for ⁶⁷Zn, in mb (Pyykkö, Mol. Phys. 116, 1328, 2018), the last good to 8%. The cores are frozen, so their polarisation is left out. The atoms described are any H, any hydroxyl's O, the nearest metal to any H on metal and, where electrons are trapped, the nearby metal or pair of metals whose spheres gain most s electrons in r²SCAN. Beside an H, those must also match the metals that hold the electrons in our DFT code. If that leaves no O or no metal, the most changed one is added, which is that within 4 Å whose 1s level the defect moves most, up or down. In, Ga and Zn count as bonded to O within 2.65, 2.35 and 2.5 Å, and to H within 2.45, 2.2 and 2.25, and H to O within 1.3.", "film's_making": "The film is modelled by 7 cubic, periodic and stoichiometric cells of 161 atoms, with no surface and no hydrogen of their own. A learned potential cooled each from a melt, at 10 K/ps from 1,900 to 700 K, at no pressure. 1 more of this film's cells was dropped for beginning to crystallise. r²SCAN relaxed the cells to zero pressure, though a cube keeps a shear stress of about 1 GPa, and aged them: it put a vacancy (neutral, and +2) or a proton at each O, or a hydride beside each metal atom, relaxed, undid that and relaxed again, and kept any form that was over 0.04 eV lower with no O–O or metal–metal bond. A wider search can still find lower ones. A sputtered or ALD film isn't made so, and its structure may differ.", "known_errors": "Against PySCF's r²SCAN with all electrons in 11 small molecules, the gradients at In, Ga and Zn were on average 10 to 12% too small with the usual potentials, and 2 to 4% with semicore ones, which free the next s and p shells. With either they were about 4% too small at O, and 3% too large at H. In four cells of amorphous InGaZnO₄, semicore potentials raised In's by 10%, Ga's by 9% and Zn's by 4%. No value here is corrected for that. In five defects' cells with the usual potentials, a cutoff of 600 eV or four k-points moved an element's in r²SCAN by under 1% on average. No larger cell was tried, and no second code has repeated a film.", "lab_check": "Against seven measured couplings of Zn, Ga and O in crystalline oxides and hydroxides, r²SCAN's median miss was 20%, which misses our bar of 15%, LAK's 20% and HSE06's 18%. r²SCAN's were 20 to 26% too small at three Ga, 43% at the one Zn, and up to 17% too large at three O. With semicore potentials, which we tried afterwards, its median miss was 18%. We found none at In or H, or in a film.", "series": "Quadrupole couplings: single H atoms in oxygen vacancies in amorphous In–Ga–Zn oxide (In:Ga:Zn = 2:1:2)", "cell": {"name": "cell 7, site 113", "atoms_with_no_defect": "In28 Ga14 Zn28 O91", "side_Å": 12.69, "film's_density_g/cm³": 6.03}, "charge": "−1", "hydrogen_is": "H on metal", "metals_about_the_vacant_site_in_the_perfect_film": "InGaZn", "atoms_within_4_Å_of_the_defect_or_described_below,_by_their_numbers_in_this_cell,_xyz_in_Å": "the vacant site: 0.19 0.88 -0.46; H 160: 0.00 0.00 0.00; Ga 41: 1.78 1.78 -0.39; In 21: -1.15 -1.47 -0.05; Zn 66: -0.19 2.24 -1.71; Zn 44: 0.69 -0.18 1.79; O 136: -1.52 -0.47 2.03; O 124: -2.08 1.87 -1.40; O 91: 0.46 -2.14 1.51; O 116: 2.41 0.82 1.20; O 115: 0.12 -2.27 -1.72; O 119: 2.88 1.09 -1.83; O 95: 0.12 1.50 -3.55; O 93: -2.96 -0.95 -1.09; Zn 67: 2.07 -2.04 -2.03; O 113: 2.66 3.27 0.43; Zn 65: 2.32 -2.55 1.10; Ga 36: -2.87 2.78 -0.07; O 123: -1.59 3.82 0.74; O 83: 3.20 -1.95 -0.49; In 12: 2.12 1.70 -3.66; Ga 39: -2.99 0.54 2.35; O 86: -0.64 4.19 -2.23; Zn 58: -1.22 -2.59 2.60; O 142: 0.69 0.39 3.79; In 15: -3.03 0.54 -2.62; Zn 62: 2.44 2.57 2.39", "about_this_form": ["In r²SCAN this form's highest filled level lies over the conduction edge or within 0.3 eV of it, so in a larger cell the band may take its electrons.", "Its H is bonded as at charge +1, and metals nearby trap the two further electrons. Except in Ga-rich films with no In, such forms nearly always lie over their site's form at +1 in HSE06, even with the Fermi level at the conduction edge."], "nuclei": [{"nucleus": "²H of atom 160", "is": "an H on metal", "neighbours_(and_how_many_O_each_metal_has)": "In at 1.87 Å (5 O), Zn at 1.93 Å (4 O); nearest O at 2.58 and 2.66 Å", "C_Q_MHz": {"r²SCAN": 0.034, "LAK": 0.035, "HSE06": 0.034}, "η": {"r²SCAN": 0.74, "LAK": 0.72, "HSE06": 0.77}}, {"nucleus": "¹⁷O of atom 91", "is": "the most changed O within 4 Å", "neighbours_(and_how_many_O_each_metal_has)": "Zn at 1.95 Å (4 O), Zn at 2.00 Å (4 O), Zn at 2.05 Å (5 O), In at 2.34 Å (5 O)", "from_the_defect_Å": 2.66, "in_the_perfect_film": "Zn at 1.93 Å (4 O), Zn at 1.98 Å (4 O), Zn at 2.15 Å (5 O), In at 2.23 Å (5 O)", "moved_from_there_Å": 0.29, "in_the_perfect_film_in_r²SCAN": {"C_Q_MHz": -1.69, "η": 0.63}, "C_Q_MHz": {"r²SCAN": -3.02, "LAK": -2.86, "HSE06": -3.1}, "η": {"r²SCAN": 0.62, "LAK": 0.61, "HSE06": 0.58}}, {"nucleus": "¹¹⁵In of atom 21", "is": "the nearest metal to an H on metal", "neighbours": "O at 2.16, 2.25, 2.31, 2.33 and 2.34 Å; H at 1.87 Å; nearest metal Zn at 2.88 Å", "from_the_defect_Å": 1.87, "in_the_perfect_film": "O at 2.14, 2.19, 2.20, 2.23 and 2.25 Å; nearest metal Zn at 2.98 Å", "moved_from_there_Å": 0.51, "in_the_perfect_film_in_r²SCAN": {"C_Q_MHz": 253, "η": 0.08}, "C_Q_MHz": {"r²SCAN": -154, "LAK": -156, "HSE06": -164}, "η": {"r²SCAN": 0.41, "LAK": 0.39, "HSE06": 0.41}}, {"nucleus": "⁷¹Ga of atom 41", "is": "a metal with a share of the trapped electrons", "neighbours": "O at 1.92, 1.94 and 1.97 Å; nearest metal Zn at 2.41 Å", "from_the_defect_Å": 1.82, "in_the_perfect_film": "O at 1.83, 1.86, 1.87 and 1.88 Å; nearest metal Zn at 2.98 Å", "moved_from_there_Å": 0.47, "s_electrons_gained_in_r²SCAN": 0.14, "in_the_perfect_film_in_r²SCAN": {"C_Q_MHz": 16.5, "η": 0.42}, "C_Q_MHz": {"r²SCAN": -27.2, "LAK": -28.5, "HSE06": -28.7}, "η": {"r²SCAN": 0.42, "LAK": 0.41, "HSE06": 0.41}}, {"nucleus": "⁶⁷Zn of atom 66", "is": "a metal with a share of the trapped electrons", "neighbours": "O at 1.95, 2.01 and 2.07 Å; nearest metal Ga at 2.41 Å", "from_the_defect_Å": 1.89, "in_the_perfect_film": "O at 1.92, 1.93, 1.98 and 2.05 Å; nearest metal Ga at 3.06 Å", "moved_from_there_Å": 0.39, "s_electrons_gained_in_r²SCAN": 0.08, "in_the_perfect_film_in_r²SCAN": {"C_Q_MHz": 23.9, "η": 0.28}, "C_Q_MHz": {"r²SCAN": -19.0, "LAK": -20.0, "HSE06": -20.4}, "η": {"r²SCAN": 0.52, "LAK": 0.51, "HSE06": 0.51}}], "other_atoms_within_4_Å": {"columns": "the atom (and its neighbours), its distance from the defect in Å, C_Q in MHz in the perfect film in r²SCAN, the same here in r²SCAN, LAK and HSE06, and η here in r²SCAN", "rows": ["Zn 44 (4 O and 1 H, was 4 O) 1.93 35.0 17.1 17.5 17.3 0.71", "O 136 (InGaZn2) 2.58 -3.83 -3.59 -3.43 -3.81 0.14", "O 124 (InGaZn) 2.65 4.88 5.39 5.00 5.61 0.51", "O 116 (GaZn3) 2.77 3.41 -3.65 -3.48 -3.70 0.81", "O 115 (InZn3) 2.86 -2.54 -1.52 -1.38 -1.68 0.74", "O 119 (In2Ga) 3.02 6.06 5.35 4.93 5.60 0.22", "O 95 (In2Zn) 3.15 5.57 5.19 4.69 5.50 0.33", "O 93 (In4) 3.30 -3.66 -2.49 -2.36 -2.65 0.45", "Zn 67 (4 O) 3.54 19.4 25.5 26.1 26.2 0.59", "O 113 (Ga2Zn2) 3.55 -4.20 2.39 2.30 -2.53 0.97", "Zn 65 (4 O) 3.62 16.7 19.6 20.1 20.3 0.63", "Ga 36 (4 O) 3.62 15.2 17.2 17.3 18.0 0.50", "O 123 (In2Ga) 3.63 5.66 5.73 5.32 5.99 0.28", "O 83 (InZn2) 3.78 4.97 5.47 5.15 5.66 0.42", "In 12 (4 O) 3.83 172 216 214 231 0.35", "Ga 39 (5 O) 3.84 -18.4 -20.3 -20.6 -21.4 0.82", "O 86 (In2GaZn) 3.84 -2.44 -3.06 -2.98 -3.15 0.26", "Zn 58 (5 O) 3.86 -10.7 8.9 9.1 -9.0 0.96", "O 142 (InGaZn2) 3.87 1.68 1.57 1.50 1.68 0.69", "In 15 (5 O, was 6 O) 3.90 -162 -182 -180 -192 0.62", "Zn 62 (5 O) 4.00 10.8 16.6 17.0 17.0 0.53"]}, "run_times": ["r²SCAN ground state, with core levels and field gradients, in VASP, 2 runs (161 atoms): 686 to 999 s each on 16 vCPUs (AMD EPYC).", "LAK ground state, with core levels and field gradients, in VASP (161 atoms): 643 s on 16 vCPUs (AMD EPYC).", "HSE06 ground state, with core levels and field gradients, in VASP (161 atoms): 2,830 s on 16 vCPUs (Intel Xeon)."]}